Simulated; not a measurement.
{"formula": "AgZn4Ga3", "space_group": "C2/m", "property": "relaxed structure and formation energy", "method": {"name": "r²SCAN", "program": "dft", "known_error": "On alloys and other crystals with few anions or none in our tests, it missed measured formation enthalpies by 0.05 eV per atom and volumes by 1.5% on average. Its competing phases and elements may have used any of our builds. Put on one zero, their energies agreed within 0.13 meV per atom in nine of ten, but about one magnetic run in fifty ended in another state."}, "notes": ["DFT took every step of the relaxation. No distortion of lower symmetry was looked for, except any that an order of spins or orbitals brings, so the crystal may be unstable against one.", "The hull is built from a list of measured and predicted phases of these elements, in the same method. Most of those were relaxed by a learned potential and then loosely by DFT, which in a few left the potential's cell as it was.", "In our tests the cohesive energies of 22 transition metals missed by 0.4 eV per atom on average, and a compound carries its elements' errors in proportion.", "The states at the Fermi level are averaged over about 0.1 eV.", "A label such as Zn1 counts that element's sites, in the structure's order.", "The formation energy is relative to fcc Ag, hcp Zn and α-Ga.", "Our list of phases has no other structure of this formula, so none was compared."], "caution": "Some of these results are doubtful; see the notes after them.", "structure": {"cell": {"a": 16.045, "b": 3.937, "c": 4.08, "beta": 92.87}, "sites": [["Ag", "2a", 0, 0, 0], ["Zn", "4i", 0.1284, 0, 0.6255], ["Zn", "4i", 0.2538, 0, 0.273], ["Ga", "2d", 0, 0.5, 0.5], ["Ga", "4i", 0.3702, 0, 0.8743]], "relaxed_in": "r²SCAN", "before_relaxation": {"source": "a calculated one from the Alexandria database", "space_group": "C2/m", "cell": {"a": 16.444, "b": 3.98, "c": 4.102, "beta": 95.66}, "sites": [["Ag", "2a", 0, 0, 0], ["Zn", "4i", 0.1295, 0, 0.6308], ["Zn", "4i", 0.2526, 0, 0.2638], ["Ga", "2d", 0, 0.5, 0.5], ["Ga", "4i", 0.3704, 0, 0.8725]]}}, "values": {"formation_energy_eV_per_atom": 0.077, "energy_above_hull_meV_per_atom": 98, "cohesive_energy_eV_per_atom": 2.08, "band_gap_eV": 0.0, "states_at_fermi_level_per_eV_per_atom": 0.26, "unenhanced_sommerfeld_coefficient_mJ_per_K2_per_mol_of_atoms": 0.62, "density_g_per_cm3": 7.47, "volume_Å3_per_atom": 16.09, "magnetic_order": "none", "dimensions_of_bonding": 3, "is_polar": false, "nearest_neighbours_Å": {"Zn–Zn": 2.53, "Zn–Ga": 2.54, "Ag–Zn": 2.63, "Ga–Ga": 2.64}, "neighbours": {"Ag": "4 Zn (2 at 2.63 and 2 at 3.20 Å) and 8 Ga (4 at 2.83 and 4 at 2.89 Å) [cuboctahedron]", "Zn1": "4 Zn (1 at 2.53, 2 at 2.75 and 1 at 3.24 Å), 2 Ag at 2.63 and 3.20 Å and 6 Ga (2 at 2.83, 2 at 2.84 and 2 at 2.88 Å) [cuboctahedron]", "Zn2": "8 Zn at 2.53 to 3.24 Å and 4 Ga (1 at 2.54, 2 at 2.84 and 1 at 3.01 Å) [cuboctahedron]", "Ga1": "4 Ga (2 at 2.64 and 2 at 3.21 Å), 4 Ag at 2.83 Å and 4 Zn at 2.88 Å [cuboctahedron]", "Ga2": "8 Zn at 2.54 to 3.01 Å, 2 Ga at 2.64 and 3.21 Å and 2 Ag at 2.89 Å [cuboctahedron]"}, "shortest_distances_of_other_pairs_Å": {"Ag–Ag": 3.94}, "lowest_mixture_of_other_formulas": [{"formula": "AgZn5", "space_group": "P-62m", "share_of_atoms": 0.5, "formation_energy_eV_per_atom": -0.032, "structure_is_from": "OQMD"}, {"formula": "Ga", "share_of_atoms": 0.375}, {"formula": "AgZn2", "space_group": "Fd-3m", "share_of_atoms": 0.125, "formation_energy_eV_per_atom": -0.048, "structure_is_by_analogy": true}], "energy_above_that_mixture_meV_per_atom": 98}, "notes_on_the_results": {"notes": ["Started from a learned potential's guess instead, DFT relaxes the crystal into another form, which isn't clearly lower.", "No lower state came from starting with parallel spins."]}, "run_times": {"relaxation_and_ground_state": ["The learned potential PET-MAD, first guess at the structure, which DFT may not use (8 atoms): 15 s on 4 vCPUs (AMD EPYC).", "r²SCAN single point, 8 runs (8 atoms): from 9 s (243 k-points, light settings) to 18 s (270 k-points, spin-polarised, light settings) on 4 vCPUs (AMD EPYC), summing to 1.8 min.", "r²SCAN single point (8 atoms, 800 k-points): 7 s on 16 vCPUs (AMD EPYC).", "r²SCAN relaxation, 5 runs (8 atoms): from 11 s (320 k-points, 4 steps) to 28 s (800 k-points, 9 steps) on 16 vCPUs (AMD EPYC), summing to 86 s.", "r²SCAN relaxation (8 atoms, 128 k-points, 6 steps): 17 s on 4 vCPUs (AMD EPYC).", "r²SCAN single point with band energies (8 atoms, 320 k-points, bands at 432 k-points): 15 s on 16 vCPUs (AMD EPYC).", "Together these used 38 vCPU-minutes."]}}